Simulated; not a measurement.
{"formula": "C9H16N2O4S", "space_group": "P2_1", "property": "refractive index and optical absorption", "method": {"name": "r²SCAN+rVV10 by independent particles, moved to HSE06's gap, without excitons, local fields, phonons or spin–orbit coupling", "program": "dft", "known_error": "In our tests on three crystals of molecules or rare-gas atoms the refractive index was 6 to 9% too high, partly because their relaxed cells are denser than the measured ones."}, "notes": ["The onsets rest on HSE06's gap, which is too narrow in such crystals, and leave out excitons, which lower a real edge and so take back much of that error, or reverse it. In our two tests, that gap lay 0.3 and 0.4 eV above the measured edge of absorption.", "Coordinates of k are in the reciprocal axes of the conventional cell.", "The remaining notes are on the crystal's structure and ground state.", "In a crystal of molecules, the gap in r²SCAN+rVV10 was typically 35 to 45% narrower than by G₀W₀ in our tests."], "values": {"refractive_index_at_long_wavelengths": 1.64, "electronic_permittivity": 2.7, "refractive_index_at_589_nm": 1.66, "refractive_index_at_589_nm_by_polarisation": {"at 28° from a": 1.61, "along b": 1.66, "at 26° from c": 1.7}, "birefringence_at_long_wavelengths": 0.08, "birefringence_at_589_nm": 0.086, "abbe_number": 59, "onset_of_direct_absorption_at_1_per_μm_eV": 6.46, "onset_above_band_gap_eV": 0.2, "onset_of_direct_absorption_at_10_per_μm_eV": 7.14, "direct_absorption_at_589_nm_per_μm": 0, "efficiency_of_an_ideal_solar_cell_0.5_μm_thick_by_direct_absorption_percent": 0.0}, "structure": {"cell": {"a": 5.327, "b": 9.46, "c": 10.517, "beta": 91.77}, "sites": [["C", "2a", 0.0003, 0, 0.2596], ["C", "2a", 0.1923, 0.9409, 0.5362], ["C", "2a", 0.2582, 0.1923, 0.8679], ["C", "2a", 0.2684, 0.9569, 0.2964], ["C", "2a", 0.3013, 0.0675, 0.7799], ["C", "2a", 0.3319, 0.1653, 0.443], ["C", "2a", 0.3528, 0.16, 0.0036], ["C", "2a", 0.3468, 0.0041, 0.4303], ["C", "2a", 0.3599, 0.6587, 0.9866], ["H", "2a", 0.0342, 0.612, 0.7215], ["H", "2a", 0.0096, 0.8998, 0.5041], ["H", "2a", 0.0412, 0.4824, 0.8413], ["H", "2a", 0.0567, 0.2128, 0.8712], ["H", "2a", 0.0516, 0.2642, 0.0837], ["H", "2a", 0.1351, 0.4389, 0.6873], ["H", "2a", 0.2333, 0.9687, 0.8208], ["H", "2a", 0.2797, 0.0572, 0.0316], ["H", "2a", 0.2896, 0.8423, 0.2895], ["H", "2a", 0.3029, 0.3698, 0.0646], ["H", "2a", 0.3129, 0.2515, 0.1828], ["H", "2a", 0.2931, 0.8613, 0.5927], ["H", "2a", 0.3506, 0.2872, 0.8329], ["H", "2a", 0.402, 0.004, 0.2316], ["H", "2a", 0.4555, 0.4771, 0.5505], ["H", "2a", 0.4972, 0.0544, 0.7544], ["O", "2a", 0.1364, 0.6064, 0.341], ["O", "2a", 0.2561, 0.7676, 0.9402], ["O", "2a", 0.252, 0.5517, 0.0286], ["O", "2a", 0.3956, 0.245, 0.357], ["N", "2a", 0.2487, 0.2137, 0.5564], ["N", "2a", 0.2503, 0.2681, 0.0902], ["S", "2a", 0.1281, 0.0892, 0.6344]], "relaxed_in": "r²SCAN+rVV10", "starting_structure": "a measured one from the Crystallography Open Database"}, "ground_state": {"method": "r²SCAN+rVV10", "program": "dft", "energy_above_hull_meV_per_atom": 172, "magnetic_order": "none"}, "notes_on_the_results": {"notes": ["Every transition is moved up by 1.31 eV, which makes the least direct gap 6.33 eV, as in HSE06. The band gap in HSE06 is 6.27 eV, and without phonons nothing is absorbed between the two.", "The transition across r²SCAN+rVV10's least direct gap, at a point near k = (0.28, 0, 0.32), is weak: its Kane energy 2|p|²/m is 0.03 eV, as a mean over polarisations. The first transition at that point whose mean Kane energy is 1 eV or more lies 1.16 eV higher.", "Some polarisation reaches 1 per μm at 6.35 eV, and at 6.91 eV all of them do, a spread of 0.56 eV. The first polarisation lies nearly perpendicular to the ab plane and the last at 19° from a, 63° apart. In between, the strongest absorption falls back to 0.53 per μm, at 6.67 eV.", "Up to 13 eV, the mean ε₂, smoothed by 0.1 eV, has peaks of 2.5 at 7.3 eV, 2.1 at 7.9 eV, 2.8 at 10.1 eV and 2.6 at 11.3 eV."]}, "run_times": {"this_property": ["HSE06 single point with band energies (64 atoms, 12 k-points, bands at 8 k-points): 47 s on 16 vCPUs (AMD EPYC).", "r²SCAN+rVV10 single point with independent-particle optics (64 atoms, 45 k-points, 231 bands, k·p interpolation between the k-points): 46 s on 16 vCPUs (AMD EPYC).", "r²SCAN+rVV10 single point with independent-particle optics (64 atoms, 45 k-points, 1 k-point for the optics, 98 empty bands): 54 s on 16 vCPUs (AMD EPYC).", "Together these used 39 vCPU-minutes."]}}